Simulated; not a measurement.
{"formula": "Zn2MnPd2O8", "space_group": "C2/m", "property": "lattice thermal conductivity", "of": {"temperature_K": 300}, "method": {"name": "the phonons' Boltzmann equation with three-phonon, four-phonon and isotope scattering but none by spins, and wave-like tunnelling between branches, on forces from r²SCAN", "program": "The DFT code, phono3py 4.13 and FourPhonon 1.3, with our own scripts for the force constants", "known_error": "In our test of r²SCAN near 300 K on 44 crystals that are bonded in three dimensions, it lay typically 13% above single crystals' measured values and 50% above polycrystals', and one in ten was off by a factor of 2. None of those was a metal or a magnet, or held hydrogen."}, "notes": ["The conductivity is a mean over directions, for the perfect lattice as it is at 0 K, whether or not that survives to this temperature.", "The force constants were fitted to the forces in 54 randomly displaced supercells, with Born charges found by perturbation theory with PBEsol+U, on the crystal as relaxed in that, with a U of 3.9 eV on Mn.", "The strongest bonds set the cubic forces' share, which says little of a loosely held atom.", "The carriers' medians are weighted by the heat that each mode carries, and that of the free path needn't be the product of the other two. These medians follow whichever modes still carry the heat, so more scattering can raise them.", "The carriers' speed along a direction is only its part that way, and the figures that name no direction are of the mean.", "Branches are counted from the lowest at each wavevector.", "The phonons' mesh has 630 wavevectors, and a listed mode's share of the heat is that of all its equivalent wavevectors together. The modes nearest Γ also stand for the longer waves that the mesh misses, so their shares, and those of the lowest frequencies, depend on the mesh.", "Tunnelling between branches is in the conductivity, and is left out of the shares of the heat and of the medians.", "The crystal is taken as perfectly ordered, and any mixing of its elements on one kind of site, as in a solid solution, would usually lower the conductivity, and greatly if their masses differ widely.", "An element's sites are numbered in the order in which the structure lists them.", "The heat capacity and the diffusivity too are the vibrations' alone.", "Wavevectors q are in the reciprocal axes of the conventional cell.", "The remaining notes are on the crystal's structure and ground state.", "r²SCAN can choose the wrong magnetic order, or give one to a crystal that really has none."], "caution": "The crystal's structure or ground state is in some doubt; see the notes after the results.", "structure": {"cell": {"a": 9.649, "b": 5.927, "c": 5.028, "beta": 100.17}, "sites": [["Zn", "4i", 0.2981, 0, 0.9238], ["Mn", "2a", 0, 0, 0], ["Pd", "4h", 0, 0.2504, 0.5], ["O", "4i", 0.105, 0, 0.3533], ["O", "4i", 0.3886, 0, 0.6099], ["O", "8j", 0.1176, 0.2223, 0.8734]], "relaxed_in": "r²SCAN", "starting_structure": "a calculated one, made by putting other elements into a structure from the Materials Project or the Crystallography Open Database and relaxing it with the learned potential PET-OMat"}, "values": {"conductivity_W_per_m_K": 12, "conductivity_by_axis_W_per_m_K": {"a": 7.1, "b": 14, "c": 14}, "isotopically_pure_conductivity_W_per_m_K": 12, "conductivity_in_100_nm_grains_W_per_m_K": 6.2, "conductivity_by_axis_within_one_100_nm_grain_W_per_m_K": {"a": 3.4, "b": 7.9, "c": 7.2}, "frequency_below_which_heat_is_carried_in_100_nm_grains_cm-1": {"50%": 79, "90%": 230}, "percent_of_heat_by_the_lowest_three_branches_in_100_nm_grains": 75, "lattice_thermal_diffusivity_mm2_per_s": 4.2, "isochoric_heat_capacity_MJ_per_m3_K": 2.82, "heat_carriers": {"median_free_path_nm": 95, "median_speed_km_per_s": 3.6, "median_lifetime_ps": 23, "percent_of_heat_capacity_that_carries_half_the_heat": 0.51}, "heat_carriers_along_the_best_direction": {"median_speed_km_per_s": 3.1, "median_lifetime_ps": 26, "percent_of_heat_capacity_that_carries_half_the_heat": 0.31}, "heat_carriers_along_the_worst_direction": {"median_speed_km_per_s": 2.5, "median_lifetime_ps": 33, "percent_of_heat_capacity_that_carries_half_the_heat": 0.15}, "frequency_below_which_heat_is_carried_cm-1": {"50%": 60, "90%": 153}, "percent_of_heat_by_frequency_cm-1": {"0 to 25": 7, "25 to 50": 31, "50 to 75": 29, "75 to 100": 16, "100 to 125": 4, "125 to 150": 2, "150 to 175": 2, "175 to 200": 1, "200 to 225": 1, "225 to 250": 2, "over 250": 4}, "percent_of_heat_by_branch": {"1": 23, "2": 43, "3": 21, "4": 1, "5": 1, "6": 1, "7 to 39": 10}, "modes_that_carry_the_most_heat": [{"branch": 2, "at": "q = (0, 1/7, 0)", "equivalent_wavevectors": 2, "frequency_cm-1": 31, "speed_km_per_s": 3.8, "lifetime_ps": 160, "percent_of_heat": 4.0}, {"branch": 1, "at": "q = (0, 0, 1/9)", "equivalent_wavevectors": 2, "frequency_cm-1": 22, "speed_km_per_s": 3.6, "lifetime_ps": 200, "percent_of_heat": 3.8}, {"branch": 3, "at": "q = (0, 0, 1/9)", "equivalent_wavevectors": 2, "frequency_cm-1": 49, "speed_km_per_s": 6.3, "lifetime_ps": 60, "percent_of_heat": 3.5}, {"branch": 2, "at": "q = (0, 1/7, 1/9)", "equivalent_wavevectors": 4, "frequency_cm-1": 41, "speed_km_per_s": 3.6, "lifetime_ps": 92, "percent_of_heat": 3.2}, {"branch": 3, "at": "q = (0, 1/7, 0)", "equivalent_wavevectors": 2, "frequency_cm-1": 57, "speed_km_per_s": 6.9, "lifetime_ps": 38, "percent_of_heat": 2.9}, {"branch": 3, "at": "q = (1/5, 0, 0)", "equivalent_wavevectors": 2, "frequency_cm-1": 41, "speed_km_per_s": 5.9, "lifetime_ps": 60, "percent_of_heat": 2.8}, {"branch": 2, "at": "q = (1/5, 0, 0)", "equivalent_wavevectors": 2, "frequency_cm-1": 16, "speed_km_per_s": 2.7, "lifetime_ps": 250, "percent_of_heat": 2.4}, {"branch": 1, "at": "q = (1/5, 1/7, 0)", "equivalent_wavevectors": 4, "frequency_cm-1": 33, "speed_km_per_s": 3.3, "lifetime_ps": 82, "percent_of_heat": 2.3}], "heat_capacity_weighted_anharmonic_linewidth_percent_of_frequency": 1.8, "cubic_forces_at_classical_thermal_displacements_percent_of_harmonic": 14, "four_phonon_percent_of_heat_carrying_phonons_scattering": 10, "tunnelling_percent_of_conductivity": 3}, "ground_state": {"method": "r²SCAN", "program": "dft", "energy_above_hull_meV_per_atom": 39, "magnetic_order": "antiferromagnetic"}, "notes_on_the_results": {"notes": ["The forces are those of the antiferromagnetic state that was calculated, at 0 K. Its spins then have less symmetry than the crystal, so the fit averages the force constants over their domains, and misses the harmonic forces by 0.7%. Heat that the spins carry is left out, and so is their scattering of phonons. That scattering would lower the lattice's part, above all where the spins are disordered. In our test at 300 K, MnF₂, MnO and MnTe, and NiO and Fe₂O₃ with a U, came out at 0.7 to 1.4 times their measured conductivities, but Cr₂O₃ at 3.4 times.", "The conductivity would be 11% higher without four-phonon scattering, and 1% lower in the relaxation-time approximation.", "Our own correction for the longest sound waves, which phono3py's mesh samples poorly, gives 16% of the conductivity.", "The grains' walls are taken to scatter every phonon. The conductivity in grains includes 0.34 W/(m K) of tunnelling, which was calculated again with the walls' scattering added to the modes' widths. The values by axis within one grain include tunnelling.", "By the fitted force constants, the lowest optical mode at Γ is 124 cm⁻¹, with 98% of its kinetic energy on Zn; and the lowest mode of the waves that double the cell, at the zone-boundary point q = (1, 0, 0), is 22 cm⁻¹, moving the atoms mostly along b, with 52% of its kinetic energy on Pd, 28% on O (12% on O3) and 14% on Mn. Under 40 cm⁻¹ the fit can be off by tens of cm⁻¹, and can hide a weak instability. A mode can be low because its atoms are heavy, so these shares needn't show which atom is held most loosely.", "A separate calculation of its harmonic spectrum, by frozen waves, found no imaginary mode at its own wavevectors.", "The remaining notes are on the crystal's structure and ground state.", "Without a U, the gap in r²SCAN of a compound with moments on an open d shell can be several times too narrow."]}, "run_times": {"this_property": ["Drawing of randomly displaced supercells: 3 s on 4 vCPUs (AMD EPYC).", "r²SCAN single point, 58 runs (spin-polarised): from 20 s (78 atoms, 2×2×2 k-mesh) to 1.8 min (130 atoms, 12 k-points) on 16 vCPUs, summing to 53 min.", "PBEsol+U single point (26 atoms, 32 k-points, spin-polarised): 16 s on 4 vCPUs (AMD EPYC 9R45).", "PBEsol+U single point (26 atoms, 160 k-points, spin-polarised): 31 s on 16 vCPUs (AMD EPYC).", "PBEsol+U relaxation (26 atoms, 72 k-points, spin-polarised, 5 steps): 1.8 min on 4 vCPUs (Intel Xeon Platinum 8124M).", "PBEsol+U single point with band energies (26 atoms, 160 k-points, bands at 132 k-points, spin-polarised): 1.9 min on 4 vCPUs (Intel Xeon 6975P-C).", "PBEsol+U single point with band energies, 2 runs (26 atoms, 160 k-points, spin-polarised): 4 s (bands at 30 k-points) and 4 s (bands at 69 k-points) on one H100 GPU.", "PBEsol+U DFPT permittivity and Born charges with their ground state (26 atoms, 96 k-points, further k-points of its own for the field's response, spin-polarised): 2.4 min on 16 vCPUs (AMD EPYC).", "phono3py and FourPhonon, phonon Boltzmann transport with three-phonon scattering and randomly sampled four-phonon processes, after a fit of force constants to given forces (13 atoms, 630 three-phonon q-points): 6.1 min on 16 vCPUs (AMD EPYC).", "Together these used 17 vCPU-hours and 8 s of an H100."]}}